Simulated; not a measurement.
{"formula": "TiCl3", "space_group": "P3_1", "property": "orbital make-up of the electronic states", "method": {"name": "r²SCAN+U+rVV10 (U = 1.4 eV on Ti), with Löwdin's projections of the states", "program": "our DFT code", "known_error": "In our tests on eleven compounds of Cr to Ni, VASP's U, which acts on other orbitals than our DFT code's, gave the d states 1 to 9 points more of the valence edge, in one made the lowest empty state another band's, and moved the d states' centre up by up to 0.4 eV and the anion's p down by up to 0.6 in the five where those were compared, while another choice of orbitals often changes a share by 10 to 60% of itself."}, "notes": ["Our DFT code projects the states on free atoms' orbitals, made orthogonal by Löwdin's method, and our own script averages over energy, so counts and shares are approximate.", "A shell's centre is the mean energy of the middle 80% of its filled states, over all its element's atoms, and its marks are the means around their 10% and 90% points. Its count includes its share of the bonds, so a formally empty shell has one too.", "Energies are from the valence-band top, and states are counted down to −17 eV. A shell may have gaps between its marks, so its centre is a mean and needn't be a level. Weight in a distant band can pull a mark far out, and the centre too.", "The U lowers the filled states of the shell that it acts on and raises the empty ones, so these figures depend on its size.", "The shares of the highest filled and the lowest empty state are means over any states that are degenerate with them. Those within 0.3 eV can differ, since a flatter band nearby can outweigh that state.", "The rest of the states lies in shells that aren't named, such as most elements' outer s, or in no orbital, as between the atoms. Most metals' empty p shells aren't projected on, so their neighbours' counts and shares take in part of that weight.", "The remaining notes are on the crystal's structure and ground state.", "In our tests on five chlorides and bromides, the gap in r²SCAN with a U was up to 1.5 eV too narrow.", "r²SCAN+U+rVV10 can choose the wrong magnetic order, or give one to a crystal that really has none.", "A U can give moments to a compound with one d electron that really has none, as it does the metal SrVO₃, and VO₂, whose ions really pair.", "With a U, an order of the d orbitals can distort a crystal far more than it really does."], "caution": "The crystal's structure or ground state is in some doubt; see the notes after the results.", "values": {"filled_shells": {"Ti 3d": {"electrons_per_atom": 2.4, "centre_eV": -2.5, "lower_mark_eV": null, "upper_mark_eV": 0.0}, "Cl 3p": {"electrons_per_atom": 5.4, "centre_eV": -3.18, "lower_mark_eV": -4.5, "upper_mark_eV": -1.9}}, "shares_within_0.3_eV_of_the_valence_band_top_percent": {"Ti 3d": 79, "Cl 3p": 20, "the rest": 1}, "shares_within_0.3_eV_of_the_conduction_band_bottom_percent": {"Ti 3d": 88, "Cl 3p": 10, "the rest": 2}, "shares_of_the_highest_filled_state_percent": {"Ti 3d": 78, "Cl 3p": 21, "the rest": 1}, "shares_of_the_lowest_empty_state_percent": {"Ti 3d": 86, "Cl 3p": 11, "the rest": 3}}, "structure": {"cell": {"a": 6.186, "c": 17.549}, "sites": [["Ti", "3a", 0.0941, 0.2122, 0], ["Ti", "3a", 0.1116, 0.5573, 0.3335], ["Cl", "3a", 0.0901, 0.2111, 0.2553], ["Cl", "3a", 0.1, 0.8698, 0.4137], ["Cl", "3a", 0.1206, 0.5402, 0.0782], ["Cl", "3a", 0.1399, 0.5805, 0.5888], ["Cl", "3a", 0.4173, 0.188, 0.079], ["Cl", "3a", 0.4283, 0.2302, 0.5856]], "relaxed_in": "r²SCAN+U+rVV10 (U = 1.4 eV on Ti)", "starting_structure": "a measured one from the Crystallography Open Database"}, "ground_state": {"method": "r²SCAN+U+rVV10", "program": "our DFT code", "energy_above_hull_meV_per_atom": 0, "magnetic_order": "ferrimagnetic"}, "notes_on_the_results": {"notes": ["Part of Ti 3d lies far down, among the s bands, which pull its lower mark down to −7.4 eV, so that isn't given as a value.", "The remaining notes are on the crystal's structure and ground state.", "The crystal's relaxation began in space group P3_112 with 24 atoms in the primitive cell, and didn't keep that symmetry.", "Its opposed Ti moments are equal, as in an antiferromagnet, and it counts as ferrimagnetic only because no symmetry relates their sites.", "In rougher runs, whose k-points may differ, another magnetic order has nearly the lowest one's energy, and a gap in r²SCAN+U+rVV10 that is about 0.3 eV narrower.", "The electrons with a U may settle in several states, and this is the lowest that a search found in this cell."]}, "run_times": {"this_property": ["Our DFT code, r²SCAN+U+rVV10 single point with density of states (24 atoms, 75 k-points, 484-point k-mesh for the density of states, spin-polarised): 8.4 min on 16 vCPUs (AMD EPYC)."]}}